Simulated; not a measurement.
{"material": "amorphous In₀.₈Nb₀.₂O₁.₇ on Si", "family": "amorphous insulators on silicon, germanium and other cubic channels", "design": {"channel": "Si", "host": "In", "guest": "Nb", "share": 0.2, "nitrogen": 0}, "what": "one cell of amorphous In₀.₈Nb₀.₂O₁.₇", "formula": "In32Nb8O68", "method": "Quenched from the melt with the learned potential PET-MAD, which also gave the vibrations, and relaxed with its cell in r²SCAN (our DFT code). The gap with vibrations is from one snapshot, so its difference from the gap at rest is noisy. A gap is at Γ. It passes over one filled level for every 20 anions, and up to as many empty ones that are spread over fewer than ten atoms. The optical permittivity is from r²SCAN in VASP.", "check_against_measurements": {"summary": "This method failed its check, against internal photoemission from one group on 12 channels and photoemission from seven groups on silicon. Between channels, a change in the insulator's conduction edge over the channel's valence edge was 0.68 eV off (root mean square), where 0.5 was allowed and predicting no change gives 0.70. A change of insulator was 0.69 eV off for electrons, against 0.64, and 0.87 for holes, against 0.92. Without silica, both were about twice as far off as predicting no change. Against internal photoemission, the conduction edges of insulators other than silica lay 0.5 eV too low on silicon, on average, and 0.5 eV too high on germanium. Barriers for holes were 0.7 eV too high on average, and Al₂O₃'s and HfO₂'s on silicon 0.9 to 2.3 eV too high. Nine of the alloy channels weren't compared, SiGe among them. The channel's gap, which the barrier for electrons subtracts, is unchecked, as are the density, the permittivity and the bonds.", "properties": {}}, "caveats": ["By our own rule, a cell is partly crystallised if its cations' strongest Bragg peak is over half a perfect crystal's. Glassy ones have 0.15 to 0.4 of it, and some lie between.", "The hybrid's gaps of these glasses can miss those of real films by about 2 eV either way. Silica's is 9.9 eV against a measured 8.9 (Afanas'ev and Stesmans, 2000)."], "quench_ps": 14.4, "partly_crystallised": false, "density_g_cm3": 6.112, "optical_permittivity_zz": 4.248, "gap_ev": {"r2scan": 2.195, "hse06": 3.185, "dielectric_dependent_pbe0": 3.783, "dielectric_dependent_pbe0_with_vibrations": 3.635}, "cations": {"In": {"anions_around": 5.469, "median_bond_angstrom": 2.155}, "Nb": {"anions_around": 5.5, "median_bond_angstrom": 1.973}}, "largest_force_left_ev_angstrom": 0.038, "structure_from_learned_potential": {"lattice_angstrom": [[11.491, 0.0, 0.0], [0.0, 11.491, 0.0], [0.0, 0.0, 11.491]], "sites_fractional": [["O", 0.0573, 0.1803, 0.5272], ["O", 0.5062, 0.2157, 0.0046], ["In", 0.3916, 0.3596, 0.0595], ["O", 0.7347, 0.184, 0.0812], ["O", 0.902, 0.5379, 0.7974], ["O", 0.9045, 0.9915, 0.6643], ["O", 0.537, 0.4013, 0.4673], ["O", 0.6277, 0.9572, 0.1583], ["O", 0.8749, 0.9042, 0.2071], ["In", 0.1394, 0.5494, 0.4677], ["O", 0.1554, 0.019, 0.6665], ["In", 0.4877, 0.4755, 0.7928], ["O", 0.1051, 0.9081, 0.8791], ["Nb", 0.0712, 0.8124, 0.9993], ["O", 0.9799, 0.3247, 0.2119], ["Nb", 0.3054, 0.6683, 0.6742], ["O", 0.9822, 0.1444, 0.0143], ["Nb", 0.8666, 0.4988, 0.4888], ["In", 0.881, 0.7261, 0.2371], ["O", 0.4553, 0.3037, 0.745], ["O", 0.6739, 0.8169, 0.8885], ["O", 0.581, 0.0151, 0.7418], ["Nb", 0.8379, 0.1653, 0.9514], ["In", 0.6153, 0.5949, 0.0834], ["In", 0.7528, 0.995, 0.3174], ["In", 0.37, 0.364, 0.5133], ["O", 0.7125, 0.7301, 0.1636], ["O", 0.6621, 0.8547, 0.3898], ["Nb", 0.7511, 0.3148, 0.7086], ["O", 0.8793, 0.219, 0.7874], ["In", 0.7496, 0.8745, 0.0445], ["In", 0.7272, 0.6434, 0.7864], ["Nb", 0.3019, 0.179, 0.2489], ["In", 0.5217, 0.1555, 0.8294], ["In", 0.663, 0.345, 0.0117], ["O", 0.0611, 0.6576, 0.9037], ["O", 0.4923, 0.7279, 0.0712], ["O", 0.7165, 0.5917, 0.5348], ["O", 0.1402, 0.1488, 0.2837], ["In", 0.2621, 0.9547, 0.8038], ["O", 0.1819, 0.5575, 0.6491], ["O", 0.2538, 0.2831, 0.6235], ["In", 0.4963, 0.9099, 0.6112], ["In", 0.3096, 0.8764, 0.1141], ["O", 0.8538, 0.7544, 0.7062], ["O", 0.8645, 0.3899, 0.6155], ["O", 0.6288, 0.1309, 0.3252], ["In", 0.0197, 0.6579, 0.7205], ["In", 0.217, 0.5626, 0.9714], ["O", 0.3121, 0.511, 0.1194], ["In", 0.0133, 0.1387, 0.697], ["O", 0.3785, 0.8328, 0.7344], ["O", 0.4093, 0.5267, 0.6267], ["In", 0.2844, 0.8329, 0.4269], ["O", 0.8474, 0.5844, 0.34], ["O", 0.3173, 0.6372, 0.8321], ["O", 0.1395, 0.949, 0.424], ["O", 0.808, 0.3576, 0.3874], ["In", 0.849, 0.4424, 0.2177], ["In", 0.0745, 0.2878, 0.0662], ["O", 0.014, 0.4276, 0.431], ["O", 0.3721, 0.8075, 0.2674], ["O", 0.7538, 0.5796, 0.9598], ["O", 0.1215, 0.9141, 0.1334], ["O", 0.4019, 0.7268, 0.5353], ["O", 0.5128, 0.6241, 0.3151], ["In", 0.7743, 0.7683, 0.5173], ["In", 0.4871, 0.7857, 0.8938], ["O", 0.3698, 0.0423, 0.1983], ["O", 0.1565, 0.7737, 0.6457], ["O", 0.2882, 0.4729, 0.3971], ["O", 0.7982, 0.0129, 0.9173], ["O", 0.3318, 0.2071, 0.4128], ["In", 0.5578, 0.7966, 0.249], ["O", 0.1909, 0.6874, 0.3633], ["In", 0.65, 0.2771, 0.4182], ["In", 0.3332, 0.6046, 0.2705], ["O", 0.5462, 0.6468, 0.7896], ["In", 0.7534, 0.9256, 0.7527], ["O", 0.6505, 0.8272, 0.6315], ["In", 0.0319, 0.989, 0.2747], ["O", 0.6814, 0.2296, 0.5959], ["O", 0.0739, 0.4446, 0.981], ["O", 0.3657, 0.9755, 0.5103], ["O", 0.6863, 0.2441, 0.8583], ["In", 0.5348, 0.5845, 0.4917], ["O", 0.9308, 0.586, 0.1195], ["O", 0.5265, 0.4618, 0.9769], ["In", 0.0301, 0.8973, 0.5682], ["O", 0.9142, 0.8002, 0.0137], ["O", 0.2081, 0.726, 0.0587], ["O", 0.671, 0.4517, 0.7434], ["O", 0.3715, 0.9172, 0.9529], ["Nb", 0.2715, 0.2732, 0.785], ["O", 0.8571, 0.3674, 0.9877], ["O", 0.302, 0.4008, 0.8906], ["In", 0.9876, 0.2504, 0.3774], ["O", 0.336, 0.1232, 0.8178], ["O", 0.9697, 0.6114, 0.5473], ["In", 0.5568, 0.1255, 0.1564], ["O", 0.9189, 0.8309, 0.4353], ["O", 0.1219, 0.2307, 0.8195], ["O", 0.2451, 0.2528, 0.1032], ["Nb", 0.9188, 0.5218, 0.96], ["O", 0.9009, 0.0927, 0.3461], ["O", 0.4409, 0.2738, 0.219], ["In", 0.2234, 0.1017, 0.5154], ["O", 0.6779, 0.4411, 0.1645]]}, "structure_after_r2scan": {"lattice_angstrom": [[11.32, 0.027, -0.145], [0.027, 11.751, -0.094], [-0.145, -0.094, 11.247]], "sites_fractional": [["O", 0.0556, 0.1825, 0.5282], ["O", 0.5023, 0.2157, 1.0], ["In", 0.3945, 0.3593, 0.0655], ["O", 0.7353, 0.1857, 0.0838], ["O", 0.8927, 0.5552, 0.797], ["O", 0.8978, 0.9958, 0.6572], ["O", 0.5373, 0.4018, 0.4687], ["O", 0.6275, 0.9541, 0.1574], ["O", 0.8761, 0.9, 0.2065], ["In", 0.1403, 0.5465, 0.4672], ["O", 0.1519, 0.0186, 0.6619], ["In", 0.4895, 0.4722, 0.7957], ["O", 0.1103, 0.895, 0.8651], ["Nb", 0.0757, 0.811, 0.9935], ["O", 0.9928, 0.326, 0.2073], ["Nb", 0.3104, 0.6707, 0.6742], ["O", 0.9809, 0.1404, 0.0264], ["Nb", 0.8627, 0.4925, 0.4915], ["In", 0.889, 0.7251, 0.2564], ["O", 0.4505, 0.3047, 0.7316], ["O", 0.673, 0.8159, 0.8868], ["O", 0.5853, 0.0182, 0.7275], ["Nb", 0.8352, 0.1542, 0.9539], ["In", 0.6145, 0.5915, 0.1013], ["In", 0.7525, 0.9934, 0.3193], ["In", 0.3703, 0.3635, 0.5238], ["O", 0.7161, 0.7299, 0.1771], ["O", 0.6531, 0.8664, 0.4017], ["Nb", 0.7549, 0.3122, 0.7102], ["O", 0.883, 0.2141, 0.794], ["In", 0.752, 0.8634, 0.0499], ["In", 0.7272, 0.6516, 0.7877], ["Nb", 0.3078, 0.1822, 0.2516], ["In", 0.5214, 0.1574, 0.8166], ["In", 0.669, 0.3465, 0.0116], ["O", 0.0661, 0.6559, 0.902], ["O", 0.4941, 0.7274, 0.0751], ["O", 0.7144, 0.5878, 0.5441], ["O", 0.1473, 0.1439, 0.2938], ["In", 0.2671, 0.9581, 0.7996], ["O", 0.1808, 0.5662, 0.6561], ["O", 0.2315, 0.3124, 0.631], ["In", 0.4968, 0.9061, 0.6007], ["In", 0.3139, 0.8804, 0.116], ["O", 0.8611, 0.7644, 0.7012], ["O", 0.8692, 0.3888, 0.6227], ["O", 0.6297, 0.1289, 0.3232], ["In", 0.0216, 0.6618, 0.717], ["In", 0.2216, 0.5654, 0.9704], ["O", 0.3146, 0.5098, 0.1205], ["In", 0.0143, 0.1373, 0.6981], ["O", 0.3806, 0.8324, 0.7294], ["O", 0.4082, 0.5286, 0.6299], ["In", 0.2668, 0.8251, 0.4317], ["O", 0.838, 0.5773, 0.3421], ["O", 0.3228, 0.6479, 0.839], ["O", 0.1235, 0.9432, 0.4167], ["O", 0.81, 0.3542, 0.3863], ["In", 0.8602, 0.4424, 0.215], ["In", 0.0732, 0.2915, 0.0457], ["O", 0.0144, 0.4257, 0.4315], ["O", 0.368, 0.8084, 0.274], ["O", 0.7529, 0.5864, 0.9703], ["O", 0.126, 0.9209, 0.1227], ["O", 0.4004, 0.7211, 0.5297], ["O", 0.5165, 0.624, 0.3076], ["In", 0.7664, 0.7602, 0.5191], ["In", 0.4843, 0.7792, 0.8949], ["O", 0.374, 0.0471, 0.1967], ["O", 0.1608, 0.7752, 0.6254], ["O", 0.2975, 0.4808, 0.4022], ["O", 0.798, 0.0056, 0.9215], ["O", 0.3338, 0.2089, 0.4246], ["In", 0.5559, 0.7992, 0.2533], ["O", 0.1785, 0.6822, 0.3559], ["In", 0.6451, 0.2795, 0.4074], ["In", 0.3292, 0.6106, 0.2691], ["O", 0.5465, 0.6407, 0.792], ["In", 0.7527, 0.9245, 0.7508], ["O", 0.6436, 0.8124, 0.6396], ["In", 0.0304, 0.9994, 0.2567], ["O", 0.6827, 0.233, 0.5907], ["O", 0.0746, 0.4515, 0.9763], ["O", 0.357, 0.9686, 0.5041], ["O", 0.6872, 0.2376, 0.8593], ["In", 0.5299, 0.5791, 0.4881], ["O", 0.9425, 0.5943, 0.1282], ["O", 0.528, 0.4598, 0.9831], ["In", 0.022, 0.8952, 0.5673], ["O", 0.9167, 0.7965, 0.0014], ["O", 0.2122, 0.7276, 0.064], ["O", 0.6714, 0.4409, 0.7544], ["O", 0.3766, 0.9187, 0.9527], ["Nb", 0.2675, 0.2771, 0.7845], ["O", 0.8599, 0.3804, 0.9922], ["O", 0.3058, 0.403, 0.8895], ["In", 0.9861, 0.2515, 0.3744], ["O", 0.3371, 0.1247, 0.7992], ["O", 0.9684, 0.6061, 0.5448], ["In", 0.558, 0.1212, 0.1491], ["O", 0.9099, 0.8162, 0.4315], ["O", 0.1232, 0.2277, 0.8392], ["O", 0.2441, 0.2569, 0.1091], ["Nb", 0.9189, 0.5353, 0.9641], ["O", 0.8996, 0.0962, 0.3364], ["O", 0.4481, 0.2737, 0.2274], ["In", 0.2146, 0.0924, 0.5004], ["O", 0.6813, 0.4378, 0.1722]]}, "run_times": ["r²SCAN and HSE06 on the channel's crystal in our DFT code (8 atoms): 26 s on 16 vCPUs (Intel Xeon).", "melt, quench and vibrations of the glass with PET-MAD, 6 runs (108 atoms): 2,076 to 2,560 s each on 4 vCPUs (AMD EPYC).", "r²SCAN relaxation of the glass in our DFT code, 6 runs (108 atoms): 312 to 765 s each on 16 vCPUs (AMD EPYC, Intel Xeon).", "levels of the glass in our DFT code, once with HSE06 and twice with dielectric-dependent PBE0, 6 runs (108 atoms): 258 to 495 s each on 16 vCPUs (AMD EPYC).", "melt and quench of the insulator on the channel with PET-MAD, 10 runs (228 atoms): 718 to 1,462 s each on 16 vCPUs (AMD EPYC, Intel Xeon).", "r²SCAN relaxation of the stack in our DFT code, 10 runs (228 atoms): 144 to 581 s each on 16 vCPUs (AMD EPYC, Intel Xeon)."]}